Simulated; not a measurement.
{"formula": "PrY3S6", "space_group": "P2_1/m", "property": "effective masses", "method": {"name": "r²SCAN without spin–orbit coupling or phonons, as the bare bands' conductivity masses, averaged over each edge's carriers at 300 K", "program": "Our DFT code and BoltzTraP2 26.3.1", "known_error": "We have no test with 4f electrons in the core, and in our tests against HSE06 with spin–orbit coupling, r²SCAN's mean masses were 8% off for the electrons of 12 semiconductors and 13% off for the holes of nine, which were mostly too light."}, "notes": ["A carrier's mass is the harmonic mean over directions.", "The distance to the next band is the least at one k-point, among the states within 0.1 eV of the edge.", "Real 4f levels, which are left out, can lie within the gap, and then take the place of a band edge.", "The remaining notes are on the crystal's structure and ground state.", "Pr is calculated as trivalent, with its 4f electrons held in the core, so their moment and levels are left out. Its PAW file is pslibrary's, regenerated with an added f projector that was set by agreement with VASP.", "The gap in r²SCAN is typically 20 to 30% too narrow, by our tests."], "structure": {"cell": {"a": 11.1, "b": 4.003, "c": 11.376, "beta": 108.72}, "sites": [["Pr", "2e", 0.0493, 0.25, 0.1947], ["Y", "2e", 0.1616, 0.25, 0.5867], ["Y", "2e", 0.441, 0.25, 0.3325], ["Y", "2e", 0.6803, 0.25, 0.0023], ["S", "2e", 0.118, 0.25, 0.963], ["S", "2e", 0.3951, 0.25, 0.5587], ["S", "2e", 0.4774, 0.25, 0.1114], ["S", "2e", 0.7348, 0.25, 0.7722], ["S", "2e", 0.8037, 0.25, 0.2515], ["S", "2e", 0.9181, 0.25, 0.5937]], "relaxed_in": "r²SCAN", "starting_structure": "a calculated one from the Materials Project"}, "values": {"electron_mass_mₑ": 0.74, "electron_masses_by_direction_mₑ": {"along b": 0.43, "at 10° from the normal to the ab plane": 0.93, "at 10° from a": 1.5}, "electron_density_of_states_mass_mₑ": 0.83, "effective_density_of_conduction_states_at_300_K_per_cm3": 1.9e+19, "conduction_bottom_at": "Γ", "distance_to_the_next_conduction_band_eV": 0.59, "hole_mass_mₑ": 0.77, "hole_masses_by_direction_mₑ": {"at 32° from c": 0.37, "along b": 1.4, "at 32° from the normal to the bc plane": 2.0}, "hole_density_of_states_mass_mₑ": 1.0, "effective_density_of_valence_states_at_300_K_per_cm3": 2.5e+19, "valence_top_at": "Γ", "distance_to_the_next_valence_band_eV": 0.34}, "ground_state": {"method": "r²SCAN", "program": "our DFT code", "energy_above_hull_meV_per_atom": 0, "magnetic_order_without_4f_moments": "none"}, "run_times": {"this_property": ["Our DFT code, r²SCAN single point with band energies, 6 runs (20 atoms, 20 k-points): from 14 s (bands at 39 k-points) to 33 s (bands at 320 k-points) on 16 vCPUs, summing to 2.5 min.", "BoltzTraP2, band interpolation and Boltzmann transport (20 atoms, 4 bands, 518 irreducible k-points): 11 s on 4 vCPUs (AMD EPYC).", "Together these used 40 vCPU-minutes."]}}